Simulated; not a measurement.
{"material": "Pt₂Sn₃ on AlP(001)", "family": "metallic compounds on III–V and II–VI semiconductors", "design": {"semiconductor": "AlP", "face": "(001)", "contact": "Pt2Sn3"}, "name": "Pt₂Sn₃ on AlP(001)", "semiconductor": "AlP", "semiconductor_face": "(001)", "contact": "Pt2Sn3", "contact_structure": "relaxed from COD 1522860", "contact_space_group": "P6_3/mmc", "spin": "none, so any magnetic order is left out", "terminating_element": null, "segregated_element": null, "method": "Periodic cells of alternating semiconductor and contact, each with two interfaces and its own orientation of the contact, which takes the strain. The learned potential PET-MAD chose each cell's endings and arrangement. Our DFT code then relaxed all but the semiconductor's middle in r²SCAN (PAW, 480 eV). A barrier joins r²SCAN's Fermi level to the bulk's HSE06 band edges through the electrostatic potential in that middle, with spin–orbit coupling in the valence edge. It and the interface energy are means of the cell's two interfaces. The interface energy is against the bulk semiconductor and the strained contact, whose strain energy is the learned potential's, at the chemical potentials given, which are in the middle of any range that is left free, and against the pure element for any added atoms. That with no reservoir has each cell at the potentials that favour it least, of those that the two crystals allow. A relaxation has settled once its forces are under 0.12 eV/Å and the next step promises under 0.03 eV, or once they are under 0.35 eV/Å and two steps have gained under 0.03 eV.", "check_against_measurements": {"summary": "This method failed its comparison with measurements on such contacts. Against 47 published barriers of cleanly laid contacts on III–V crystals, nearly all pure metals and two on an antimony-covered face, it was 0.30 eV off (root mean square), and 0.19 eV too low on average. The difference between two contacts on one crystal was 0.22 eV off, which is worse than the 0.17 eV of predicting none, though the difference between two semiconductors under one metal did beat that. These compounds, the ordered alloys and interface energies are unchecked. So these values are this method's, and aren't known to be a real contact's.", "properties": {}}, "notes": ["every interface is clean and at 0 K; the search lets the outer 3 to 4 Å of each crystal mix, which for a reactive metal can take up most or all of the contact, as that may be only 11 Å thick", "the search is short and can miss the lowest arrangement, and the barriers have no image lowering or band bending", "the k-mesh is shifted to leave out the zone's centre, so states at a band's very edge aren't sampled; a negative barrier means that the Fermi level lies in the band, and its size is rough", "VASP supplied the band edges' small steps from the k-mesh to the true extrema, and the spin–orbit shift"], "electron_barrier_eV": 0.87, "hole_barrier_eV": 1.39, "hse06_band_gap_eV": 2.26, "interface_energy_J_per_m2": 0.87, "interface_energy_with_no_reservoir_J_per_m2": 1.46, "values_are": "means over the cells", "cells_without_a_result": 0, "barrier_standard_error_eV": 0.1, "barrier_standard_error_is": "from the 0.14 eV by which such a contact's cells usually scatter", "chemical_potentials_against_the_elements_eV": {"Al": -0.75, "P": -0.75, "Pt": -0.73, "Sn": -0.49}, "cells": [{"contact_face": "(0001)", "contact_strains_percent": [2.2, 1.2], "area_angstrom2": 119.8, "formula": "Al72P64Pt56Sn77", "electron_barrier_eV": 0.88, "hole_barrier_eV": 1.37, "interface_energy_J_per_m2": 0.88, "k_mesh": [4, 2, 1], "largest_force_eV_per_angstrom": 0.054, "relaxation_settled": true, "thickest_mixed_layer_angstrom": 0.0, "contact_atoms": 133, "contact_atoms_over_3.6_angstrom_from_the_semiconductors": 105, "structure_from_the_learned_potential": {"lattice_angstrom": [[-7.738, 0.0, 0.0], [-3.869, -15.477, 0.0], [4.43, 6.924, 47.041]], "species": ["Sn", "Sn", "Sn", "Sn", "Sn", "Sn", "Sn", "Sn", "Sn", "Sn", "Sn", "Sn", "Sn", "Sn", "Pt", "Pt", "Pt", "Pt", "Pt", "Pt", "Pt", "Al", "Al", "Al", "Al", "Al", "Al", "Al", "Al", "P", "P", "P", "P", "P", "P", "P", "P", "Al", "Al", "Al", "Al", "Al", "Al", "Al", "Al", "P", "P", "P", "P", "P", "P", "P", "P", "Al", "Al", "Al", "Al", "Al", "Al", "Al", "Al", "P", "P", "P", "P", "P", "P", "P", "P", "Al", "Al", "Al", "Al", "Al", "Al", "Al", "Al", "P", "P", "P", "P", "P", "P", "P", "P", "Al", "Al", "Al", "Al", "Al", "Al", "Al", "Al", "P", "P", "P", "P", "P", "P", "P", "P", "Al", "Al", "Al", "Al", "Al", "Al", "Al", "Al", "P", "P", "P", "P", "P", "P", "P", "P", "Al", "Al", "Al", "Al", "Al", "Al", "Al", "Al", "P", "P", "P", "P", "P", "P", "P", "P", "Al", "Al", "Al", "Al", "Al", "Al", "Al", "Al", "P", "P", "P", "P", "P", "P", "P", "P", "Al", "Al", "Al", "Al", "Al", "Al", "Al", "Al", "Pt", "Pt", "Pt", "Pt", "Pt", "Pt", "Pt", "Sn", "Sn", "Sn", "Sn", "Sn", "Sn", "Sn", "Sn", "Sn", "Sn", "Sn", "Sn", "Sn", "Sn", "Pt", "Pt", "Pt", "Pt", "Pt", "Pt", "Pt", "Sn", "Sn", "Sn", "Sn", "Sn", "Sn", "Sn", "Pt", "Pt", "Pt", "Pt", "Pt", "Pt", "Pt", "Sn", "Sn", "Sn", "Sn", "Sn", "Sn", "Sn", "Sn", "Sn", "Sn", "Sn", "Sn", "Sn", "Sn", "Pt", "Pt", "Pt", "Pt", "Pt", "Pt", "Pt", "Sn", "Sn", "Sn", "Sn", "Sn", "Sn", "Sn", "Pt", "Pt", "Pt", "Pt", "Pt", "Pt", "Pt", "Sn", "Sn", "Sn", "Sn", "Sn", "Sn", "Sn", "Sn", "Sn", "Sn", "Sn", "Sn", "Sn", "Sn", "Pt", "Pt", "Pt", "Pt", "Pt", "Pt", "Pt", "Sn", "Sn", "Sn", "Sn", "Sn", "Sn", "Sn", "Pt", "Pt", "Pt", "Pt", "Pt", "Pt", "Pt"], "cartesian_positions_angstrom": [[-3.088, -11.659, -15.692], [-6.964, -9.44, -15.558], [-3.142, -7.2, -15.525], [-6.951, -4.98, -15.48], [-6.937, -13.928, -15.501], [-6.998, -0.624, -15.434], [-3.105, -2.83, -15.402], [-9.529, -9.376, -13.735], [-9.508, -13.88, -13.713], [-1.786, -5.107, -13.638], [-5.667, -11.642, -13.658], [-5.696, -7.232, -13.589], [-5.668, -2.719, -13.519], [-1.796, -0.672, -13.468], [-2.994, -11.63, -12.933], [-6.925, -4.992, -12.722], [-6.954, -13.841, -12.71], [-6.987, -9.466, -12.718], [-3.042, -2.942, -12.597], [-3.08, -7.245, -12.61], [-6.902, -0.514, -12.571], [-4.354, -13.856, -12.21], [-4.355, -9.42, -12.219], [-4.432, -4.92, -12.074], [-8.371, -11.597, -11.806], [-8.416, -7.562, -11.677], [-8.398, -3.296, -11.693], [-4.539, -0.134, -11.594], [-3.517, -11.634, -10.621], [-7.647, -5.682, -10.451], [-3.715, -2.001, -10.443], [-7.576, -1.578, -10.407], [-7.764, -13.498, -10.356], [-7.777, -9.638, -10.362], [-3.752, -6.258, -10.347], [-4.016, -13.708, -9.894], [-4.027, -9.557, -9.905], [-5.694, -2.063, -9.046], [-1.832, -1.748, -9.027], [-5.742, -5.954, -9.025], [-1.886, -5.701, -9.02], [-9.656, -13.645, -8.848], [-9.668, -9.579, -8.859], [-5.992, -13.518, -8.732], [-6.007, -9.674, -8.74], [-1.869, -3.763, -7.652], [-5.736, -3.968, -7.641], [-9.674, -11.608, -7.564], [-5.747, -0.129, -7.554], [-9.628, -7.628, -7.544], [-5.864, -7.722, -7.466], [-1.976, 0.004, -7.459], [-5.901, -11.595, -7.418], [-7.756, -15.497, -6.114], [-7.809, -11.607, -6.096], [-7.763, -7.72, -6.111], [-3.845, -15.487, -6.17], [-3.884, -11.606, -6.152], [-3.862, -7.727, -6.17], [-3.814, -3.863, -6.214], [-7.691, -3.876, -6.216], [-7.738, -13.542, -4.788], [-7.738, -9.673, -4.788], [-7.738, -5.804, -4.788], [-3.869, -13.542, -4.788], [-3.869, -9.673, -4.788], [-3.869, -5.804, -4.788], [-3.869, -1.935, -4.788], [-7.738, -1.935, -4.788], [-1.935, -1.935, -3.42], [-5.804, -13.542, -3.42], [-5.804, -9.673, -3.42], [-5.804, -1.935, -3.42], [-9.673, -13.542, -3.42], [-9.673, -9.673, -3.42], [-1.935, -5.804, -3.42], [-5.804, -5.804, -3.42], [-1.935, 0.0, -2.052], [-5.804, -11.608, -2.052], [-5.804, -7.738, -2.052], [-5.804, 0.0, -2.052], [-9.673, -11.608, -2.052], [-1.935, -7.738, -2.052], [-1.935, -3.869, -2.052], [-5.804, -3.869, -2.052], [-7.738, -3.869, -0.684], [-3.869, -15.477, -0.684], [-3.869, -11.608, -0.684], [-3.869, -3.869, -0.684], [-7.738, -15.477, -0.684], [-7.738, -11.608, -0.684], [-7.738, -7.738, -0.684], [-3.869, -7.738, -0.684], [-7.738, -1.935, 0.684], [-3.869, -13.542, 0.684], [-3.869, -9.673, 0.684], [-3.869, -1.935, 0.684], [-7.738, -13.542, 0.684], [-7.738, -9.673, 0.684], [-7.738, -5.804, 0.684], [-3.869, -5.804, 0.684], [-5.804, -5.804, 2.052], [-5.804, -1.935, 2.052], [-9.673, -13.542, 2.052], [-1.935, -5.804, 2.052], [-1.935, -1.935, 2.052], [-5.804, -13.542, 2.052], [-5.804, -9.673, 2.052], [-9.673, -9.673, 2.052], [-5.804, -3.869, 3.42], [-9.673, -15.477, 3.42], [-9.673, -11.608, 3.42], [-1.935, -3.869, 3.42], [-5.804, -15.477, 3.42], [-5.804, -11.608, 3.42], [-5.804, -7.738, 3.42], [-1.935, -7.738, 3.42], [-3.869, -7.738, 4.788], [-3.869, -3.869, 4.788], [-7.738, -15.477, 4.788], [-7.738, -7.738, 4.788], [-7.738, -3.869, 4.788], [-3.869, -15.477, 4.788], [-3.869, -11.608, 4.788], [-7.738, -11.608, 4.788], [-3.797, -5.801, 6.216], [-3.918, -1.966, 6.137], [-7.907, -13.542, 6.114], [-7.665, -5.807, 6.217], [-7.691, -1.959, 6.175], [-3.896, -13.542, 6.186], [-3.824, -9.65, 6.175], [-7.786, -9.642, 6.136], [-5.961, -13.542, 7.373], [-1.958, -1.888, 7.415], [-5.829, -9.719, 7.417], [-5.775, -2.13, 7.61], [-5.712, -5.993, 7.613], [-1.844, -5.616, 7.612], [-9.644, -9.476, 7.608], [-9.738, -13.543, 7.674], [-5.979, -15.446, 8.705], [-5.98, -11.639, 8.707], [-9.525, -11.432, 8.937], [-5.661, -0.173, 8.939], [-5.608, -4.163, 9.058], [-9.48, -7.444, 9.059], [-5.603, -8.071, 9.031], [-1.739, -3.536, 9.03], [-3.977, -12.297, 9.655], [-3.986, -14.776, 9.668], [-7.49, -6.963, 10.334], [-3.625, -4.641, 10.34], [-3.698, -0.278, 10.506], [-7.565, -11.322, 10.512], [-7.74, -2.676, 10.594], [-3.87, -8.928, 10.6], [-6.478, -4.749, 11.257], [-2.609, -6.857, 11.258], [-10.292, -11.088, 11.252], [-6.426, -0.516, 11.254], [-2.506, -2.554, 11.314], [-6.375, -9.05, 11.322], [-6.613, -13.54, 11.507], [-9.212, -13.54, 12.081], [-5.035, -2.612, 12.218], [-8.903, -8.991, 12.223], [-5.12, -11.352, 12.241], [-1.255, -0.253, 12.243], [-1.213, -4.788, 12.282], [-5.081, -6.816, 12.283], [-10.237, -11.266, 14.047], [-6.369, -0.336, 14.047], [-2.484, -2.498, 14.114], [-6.352, -9.104, 14.116], [-6.396, -4.685, 14.145], [-2.527, -6.917, 14.15], [-6.453, -13.538, 14.209], [-1.191, -0.279, 14.97], [-9.036, -13.54, 14.904], [-5.057, -11.323, 14.972], [-1.214, -4.713, 15.017], [-5.04, -2.495, 14.983], [-8.908, -9.108, 14.988], [-5.084, -6.887, 15.018], [-7.663, -2.486, 16.4], [-3.812, -0.283, 16.376], [-3.794, -13.543, 16.349], [-7.66, -6.913, 16.418], [-3.792, -4.698, 16.418], [-7.68, -11.326, 16.377], [-3.793, -9.125, 16.404], [-1.232, -0.279, 17.745], [-8.957, -13.548, 17.715], [-5.099, -11.34, 17.748], [-1.228, -4.706, 17.785], [-5.108, -2.502, 17.764], [-8.975, -9.12, 17.77], [-5.095, -6.92, 17.787], [-6.397, -0.27, 18.656], [-6.394, -13.547, 18.656], [-10.266, -11.348, 18.662], [-6.397, -4.708, 18.687], [-2.53, -2.487, 18.672], [-6.399, -9.133, 18.68], [-2.527, -6.914, 18.692], [-1.227, -0.275, 20.518], [-8.961, -13.546, 20.509], [-5.095, -11.34, 20.523], [-1.229, -4.698, 20.545], [-5.1, -2.485, 20.529], [-8.967, -9.131, 20.537], [-5.097, -6.918, 20.548], [-6.398, -0.271, 21.424], [-6.399, -13.547, 21.43], [-10.264, -11.346, 21.436], [-6.394, -4.698, 21.44], [-2.53, -2.481, 21.434], [-6.394, -9.133, 21.446], [-2.522, -6.915, 21.45], [-7.685, -2.496, 22.817], [-3.818, -0.285, 22.818], [-3.821, -13.554, 22.818], [-7.687, -6.932, 22.827], [-3.816, -4.714, 22.825], [-7.691, -11.35, 22.824], [-3.819, -9.143, 22.827], [-6.397, -0.299, 24.205], [-6.4, -13.564, 24.214], [-10.274, -11.358, 24.221], [-6.396, -4.734, 24.212], [-2.52, -2.512, 24.21], [-6.408, -9.157, 24.226], [-2.528, -6.949, 24.226], [-1.227, -0.293, 25.116], [-8.97, -13.565, 25.122], [-5.101, -11.356, 25.135], [-1.23, -4.727, 25.111], [-5.096, -2.512, 25.099], [-8.971, -9.154, 25.139], [-5.099, -6.946, 25.118], [-6.398, -0.299, 26.97], [-6.402, -13.56, 26.98], [-10.275, -11.36, 26.992], [-6.399, -4.725, 26.96], [-2.522, -2.502, 26.965], [-6.406, -9.15, 26.993], [-2.528, -6.938, 26.983], [-1.229, -0.289, 27.898], [-8.968, -13.572, 27.9], [-5.11, -11.357, 27.923], [-1.218, -4.717, 27.88], [-5.087, -2.52, 27.854], [-8.983, -9.15, 27.927], [-5.1, -6.928, 27.876], [-7.689, -2.502, 29.228], [-3.807, -0.274, 29.25], [-3.818, -13.548, 29.275], [-7.688, -6.965, 29.26], [-3.814, -4.735, 29.236], [-7.686, -11.362, 29.29], [-3.805, -9.18, 29.279], [-1.267, -0.288, 30.686], [-8.978, -13.55, 30.68], [-5.089, -11.347, 30.722], [-1.282, -4.763, 30.654], [-5.118, -2.441, 30.609], [-8.975, -9.212, 30.731], [-5.096, -7.032, 30.635]]}, "structure_relaxed_in_r2scan": {"lattice_angstrom": [[-7.738, 0.0, 0.0], [-3.869, -15.477, 0.0], [4.43, 6.943, 47.067]], "species": ["Sn", "Sn", "Sn", "Sn", "Sn", "Sn", "Sn", "Sn", "Sn", "Sn", "Sn", "Sn", "Sn", "Sn", "Pt", "Pt", "Pt", "Pt", "Pt", "Pt", "Pt", "Al", "Al", "Al", "Al", "Al", "Al", "Al", "Al", "P", "P", "P", "P", "P", "P", "P", "P", "Al", "Al", "Al", "Al", "Al", "Al", "Al", "Al", "P", "P", "P", "P", "P", "P", "P", "P", "Al", "Al", "Al", "Al", "Al", "Al", "Al", "Al", "P", "P", "P", "P", "P", "P", "P", "P", "Al", "Al", "Al", "Al", "Al", "Al", "Al", "Al", "P", "P", "P", "P", "P", "P", "P", "P", "Al", "Al", "Al", "Al", "Al", "Al", "Al", "Al", "P", "P", "P", "P", "P", "P", "P", "P", "Al", "Al", "Al", "Al", "Al", "Al", "Al", "Al", "P", "P", "P", "P", "P", "P", "P", "P", "Al", "Al", "Al", "Al", "Al", "Al", "Al", "Al", "P", "P", "P", "P", "P", "P", "P", "P", "Al", "Al", "Al", "Al", "Al", "Al", "Al", "Al", "P", "P", "P", "P", "P", "P", "P", "P", "Al", "Al", "Al", "Al", "Al", "Al", "Al", "Al", "Pt", "Pt", "Pt", "Pt", "Pt", "Pt", "Pt", "Sn", "Sn", "Sn", "Sn", "Sn", "Sn", "Sn", "Sn", "Sn", "Sn", "Sn", "Sn", "Sn", "Sn", "Pt", "Pt", "Pt", "Pt", "Pt", "Pt", "Pt", "Sn", "Sn", "Sn", "Sn", "Sn", "Sn", "Sn", "Pt", "Pt", "Pt", "Pt", "Pt", "Pt", "Pt", "Sn", "Sn", "Sn", "Sn", "Sn", "Sn", "Sn", "Sn", "Sn", "Sn", "Sn", "Sn", "Sn", "Sn", "Pt", "Pt", "Pt", "Pt", "Pt", "Pt", "Pt", "Sn", "Sn", "Sn", "Sn", "Sn", "Sn", "Sn", "Pt", "Pt", "Pt", "Pt", "Pt", "Pt", "Pt", "Sn", "Sn", "Sn", "Sn", "Sn", "Sn", "Sn", "Sn", "Sn", "Sn", "Sn", "Sn", "Sn", "Sn", "Pt", "Pt", "Pt", "Pt", "Pt", "Pt", "Pt", "Sn", "Sn", "Sn", "Sn", "Sn", "Sn", "Sn", "Pt", "Pt", "Pt", "Pt", "Pt", "Pt", "Pt"], "cartesian_positions_angstrom": [[-3.065, -11.654, -15.668], [-6.964, -9.442, -15.562], [-3.137, -7.188, -15.505], [-6.945, -4.984, -15.5], [-6.934, -13.912, -15.516], [-6.992, -0.621, -15.438], [-3.105, -2.814, -15.41], [-9.503, -9.399, -13.752], [-9.481, -13.859, -13.735], [-1.759, -5.105, -13.661], [-5.64, -11.64, -13.658], [-5.679, -7.229, -13.6], [-5.65, -2.706, -13.548], [-1.779, -0.672, -13.494], [-2.988, -11.631, -12.928], [-6.885, -4.982, -12.744], [-6.919, -13.832, -12.735], [-6.956, -9.467, -12.736], [-3.022, -2.933, -12.619], [-3.057, -7.259, -12.658], [-6.882, -0.49, -12.608], [-4.332, -13.858, -12.193], [-4.331, -9.418, -12.208], [-4.408, -4.897, -12.062], [-8.365, -11.605, -11.804], [-8.417, -7.588, -11.675], [-8.392, -3.329, -11.691], [-4.53, -0.12, -11.607], [-3.477, -11.636, -10.606], [-7.658, -5.71, -10.447], [-3.725, -1.978, -10.44], [-7.584, -1.602, -10.408], [-7.77, -13.5, -10.354], [-7.787, -9.65, -10.36], [-3.761, -6.238, -10.337], [-4.019, -13.711, -9.884], [-4.034, -9.556, -9.901], [-5.695, -2.066, -9.053], [-1.83, -1.744, -9.03], [-5.742, -5.948, -9.024], [-1.884, -5.689, -9.025], [-9.644, -13.647, -8.851], [-9.663, -9.569, -8.864], [-6.004, -13.518, -8.733], [-6.02, -9.673, -8.74], [-1.874, -3.756, -7.644], [-5.744, -3.966, -7.634], [-9.679, -11.605, -7.562], [-5.756, -0.129, -7.555], [-9.638, -7.621, -7.545], [-5.868, -7.718, -7.465], [-1.978, 0.003, -7.456], [-5.901, -11.595, -7.416], [-7.761, -15.499, -6.122], [-7.813, -11.607, -6.101], [-7.77, -7.719, -6.118], [-3.847, -15.486, -6.174], [-3.884, -11.607, -6.157], [-3.866, -7.728, -6.176], [-3.82, -3.862, -6.221], [-7.696, -3.876, -6.221], [-7.738, -13.542, -4.788], [-7.738, -9.673, -4.788], [-7.738, -5.804, -4.788], [-3.869, -13.542, -4.788], [-3.869, -9.673, -4.788], [-3.869, -5.804, -4.788], [-3.869, -1.935, -4.788], [-7.738, -1.935, -4.788], [-1.935, -1.935, -3.42], [-5.804, -13.542, -3.42], [-5.804, -9.673, -3.42], [-5.804, -1.935, -3.42], [-9.673, -13.542, -3.42], [-9.673, -9.673, -3.42], [-1.935, -5.804, -3.42], [-5.804, -5.804, -3.42], [-1.935, 0.0, -2.052], [-5.804, -11.608, -2.052], [-5.804, -7.738, -2.052], [-5.804, 0.0, -2.052], [-9.673, -11.608, -2.052], [-1.935, -7.738, -2.052], [-1.935, -3.869, -2.052], [-5.804, -3.869, -2.052], [-7.738, -3.869, -0.684], [-3.869, -15.477, -0.684], [-3.869, -11.608, -0.684], [-3.869, -3.869, -0.684], [-7.738, -15.477, -0.684], [-7.738, -11.608, -0.684], [-7.738, -7.738, -0.684], [-3.869, -7.738, -0.684], [-7.738, -1.935, 0.684], [-3.869, -13.542, 0.684], [-3.869, -9.673, 0.684], [-3.869, -1.935, 0.684], [-7.738, -13.542, 0.684], [-7.738, -9.673, 0.684], [-7.738, -5.804, 0.684], [-3.869, -5.804, 0.684], [-5.804, -5.804, 2.052], [-5.804, -1.935, 2.052], [-9.673, -13.542, 2.052], [-1.935, -5.804, 2.052], [-1.935, -1.935, 2.052], [-5.804, -13.542, 2.052], [-5.804, -9.673, 2.052], [-9.673, -9.673, 2.052], [-5.804, -3.869, 3.42], [-9.673, -15.477, 3.42], [-9.673, -11.608, 3.42], [-1.935, -3.869, 3.42], [-5.804, -15.477, 3.42], [-5.804, -11.608, 3.42], [-5.804, -7.738, 3.42], [-1.935, -7.738, 3.42], [-3.869, -7.738, 4.788], [-3.869, -3.869, 4.788], [-7.738, -15.477, 4.788], [-7.738, -7.738, 4.788], [-7.738, -3.869, 4.788], [-3.869, -15.477, 4.788], [-3.869, -11.608, 4.788], [-7.738, -11.608, 4.788], [-3.787, -5.8, 6.206], [-3.918, -1.963, 6.134], [-7.921, -13.542, 6.124], [-7.658, -5.807, 6.208], [-7.691, -1.953, 6.171], [-3.902, -13.542, 6.17], [-3.818, -9.653, 6.169], [-7.787, -9.643, 6.133], [-5.963, -13.538, 7.375], [-1.96, -1.893, 7.416], [-5.826, -9.705, 7.41], [-5.775, -2.135, 7.618], [-5.704, -5.986, 7.612], [-1.836, -5.619, 7.614], [-9.642, -9.472, 7.62], [-9.765, -13.542, 7.696], [-5.954, -15.444, 8.711], [-5.951, -11.626, 8.703], [-9.481, -11.432, 8.933], [-5.619, -0.178, 8.934], [-5.605, -4.15, 9.049], [-9.471, -7.458, 9.05], [-5.609, -8.047, 9.014], [-1.743, -3.554, 9.018], [-3.938, -12.281, 9.623], [-3.941, -14.785, 9.632], [-7.495, -6.969, 10.327], [-3.632, -4.637, 10.329], [-3.699, -0.291, 10.496], [-7.563, -11.324, 10.493], [-7.764, -2.695, 10.579], [-3.9, -8.91, 10.58], [-6.494, -4.756, 11.263], [-2.624, -6.846, 11.263], [-10.33, -11.068, 11.275], [-6.458, -0.527, 11.274], [-2.533, -2.554, 11.353], [-6.405, -9.049, 11.358], [-6.65, -13.543, 11.49], [-9.234, -13.533, 12.092], [-5.062, -2.61, 12.234], [-8.929, -8.988, 12.236], [-5.13, -11.356, 12.215], [-1.261, -0.246, 12.221], [-1.222, -4.784, 12.298], [-5.092, -6.817, 12.296], [-10.239, -11.264, 14.048], [-6.372, -0.337, 14.048], [-2.478, -2.494, 14.116], [-6.344, -9.11, 14.117], [-6.39, -4.689, 14.131], [-2.52, -6.916, 14.135], [-6.458, -13.542, 14.174], [-1.197, -0.27, 14.948], [-9.028, -13.54, 14.895], [-5.065, -11.338, 14.944], [-1.208, -4.711, 15.017], [-5.038, -2.498, 14.98], [-8.902, -9.108, 14.982], [-5.078, -6.894, 15.017], [-7.668, -2.5, 16.42], [-3.81, -0.302, 16.404], [-3.798, -13.555, 16.362], [-7.663, -6.92, 16.43], [-3.793, -4.712, 16.432], [-7.682, -11.333, 16.403], [-3.797, -9.139, 16.418], [-1.248, -0.294, 17.743], [-8.97, -13.558, 17.713], [-5.116, -11.354, 17.74], [-1.239, -4.72, 17.796], [-5.118, -2.513, 17.767], [-8.984, -9.137, 17.77], [-5.106, -6.93, 17.794], [-6.406, -0.279, 18.655], [-6.403, -13.557, 18.665], [-10.277, -11.358, 18.66], [-6.404, -4.714, 18.696], [-2.536, -2.5, 18.683], [-6.405, -9.141, 18.684], [-2.532, -6.926, 18.7], [-1.224, -0.284, 20.516], [-8.956, -13.552, 20.501], [-5.089, -11.343, 20.517], [-1.224, -4.708, 20.549], [-5.096, -2.482, 20.527], [-8.963, -9.143, 20.533], [-5.092, -6.921, 20.546], [-6.39, -0.265, 21.42], [-6.389, -13.545, 21.424], [-10.255, -11.356, 21.428], [-6.379, -4.696, 21.44], [-2.521, -2.485, 21.438], [-6.383, -9.134, 21.44], [-2.513, -6.928, 21.449], [-7.68, -2.496, 22.826], [-3.818, -0.285, 22.82], [-3.819, -13.556, 22.821], [-7.681, -6.932, 22.835], [-3.817, -4.714, 22.827], [-7.688, -11.349, 22.827], [-3.819, -9.144, 22.835], [-6.379, -0.298, 24.209], [-6.379, -13.563, 24.211], [-10.258, -11.341, 24.218], [-6.384, -4.721, 24.218], [-2.499, -2.502, 24.215], [-6.388, -9.149, 24.226], [-2.512, -6.93, 24.225], [-1.214, -0.292, 25.128], [-8.963, -13.561, 25.12], [-5.092, -11.357, 25.131], [-1.222, -4.721, 25.124], [-5.082, -2.51, 25.112], [-8.96, -9.145, 25.142], [-5.089, -6.939, 25.119], [-6.401, -0.308, 26.972], [-6.407, -13.565, 26.972], [-10.278, -11.367, 26.98], [-6.404, -4.736, 26.961], [-2.524, -2.51, 26.97], [-6.408, -9.16, 26.984], [-2.531, -6.948, 26.983], [-1.24, -0.292, 27.901], [-8.979, -13.576, 27.89], [-5.116, -11.372, 27.906], [-1.227, -4.732, 27.885], [-5.098, -2.541, 27.856], [-8.987, -9.169, 27.918], [-5.112, -6.945, 27.867], [-7.685, -2.508, 29.216], [-3.814, -0.277, 29.236], [-3.816, -13.552, 29.263], [-7.681, -6.958, 29.239], [-3.816, -4.737, 29.221], [-7.688, -11.36, 29.269], [-3.812, -9.172, 29.26], [-1.266, -0.28, 30.706], [-8.988, -13.52, 30.685], [-5.1, -11.328, 30.714], [-1.269, -4.737, 30.683], [-5.131, -2.405, 30.623], [-8.977, -9.173, 30.734], [-5.101, -7.014, 30.639]]}}, {"contact_face": "(0001)", "contact_strains_percent": [6.2, 2.2], "area_angstrom2": 89.8, "formula": "Al58P54Pt41Sn55", "electron_barrier_eV": 0.85, "hole_barrier_eV": 1.41, "interface_energy_J_per_m2": 0.87, "rough_electron_barriers_at_the_semiconductors_upper_and_lower_faces_from_the_field_in_its_middle_eV": [0.91, 0.78], "k_mesh": [4, 2, 1], "largest_force_eV_per_angstrom": 0.087, "relaxation_settled": true, "thickest_mixed_layer_angstrom": 0.4, "contact_atoms": 96, "contact_atoms_over_3.6_angstrom_from_the_semiconductors": 75, "structure_from_the_learned_potential": {"lattice_angstrom": [[-7.738, 0.0, 0.0], [-3.869, -11.608, 0.0], [1.045, 3.076, 49.326]], "species": ["Sn", "Sn", "Sn", "Sn", "Sn", "Sn", "Sn", "Sn", "Sn", "Sn", "Pt", "Pt", "Pt", "Pt", "Pt", "Al", "Al", "Al", "Al", "Al", "P", "P", "P", "P", "P", "P", "Al", "Al", "Al", "Al", "Al", "Al", "P", "P", "P", "P", "P", "P", "Al", "Al", "Al", "Al", "Al", "Al", "P", "P", "P", "P", "P", "P", "Al", "Al", "Al", "Al", "Al", "Al", "P", "P", "P", "P", "P", "P", "Al", "Al", "Al", "Al", "Al", "Al", "P", "P", "P", "P", "P", "P", "Al", "Al", "Al", "Al", "Al", "Al", "P", "P", "P", "P", "P", "P", "Al", "Al", "Al", "Al", "Al", "Al", "P", "P", "P", "P", "P", "P", "Al", "Al", "Al", "Al", "Al", "Al", "P", "P", "P", "P", "P", "P", "Al", "Al", "Al", "Al", "Al", "Al", "P", "P", "P", "P", "P", "P", "Al", "Al", "Al", "Pt", "Al", "Al", "Pt", "Pt", "Pt", "Pt", "Pt", "Sn", "Sn", "Sn", "Sn", "Sn", "Sn", "Sn", "Sn", "Sn", "Sn", "Pt", "Pt", "Pt", "Pt", "Pt", "Sn", "Sn", "Sn", "Sn", "Sn", "Pt", "Pt", "Pt", "Pt", "Pt", "Sn", "Sn", "Sn", "Sn", "Sn", "Sn", "Sn", "Sn", "Sn", "Sn", "Pt", "Pt", "Pt", "Pt", "Pt", "Sn", "Sn", "Sn", "Sn", "Sn", "Pt", "Pt", "Pt", "Pt", "Pt", "Sn", "Sn", "Sn", "Sn", "Sn", "Sn", "Sn", "Sn", "Sn", "Sn", "Pt", "Pt", "Pt", "Pt", "Pt", "Sn", "Sn", "Sn", "Sn", "Sn", "Pt", "Pt", "Pt", "Pt", "Pt"], "cartesian_positions_angstrom": [[-4.65, -7.71, -15.6], [-8.552, -10.105, -15.417], [-8.58, -5.36, -15.408], [-4.587, -3.112, -15.226], [-0.692, -0.75, -15.257], [-5.913, -10.043, -13.584], [-5.926, -5.43, -13.572], [-9.791, -7.735, -13.546], [-5.839, -0.875, -13.291], [-1.972, -2.972, -13.301], [-8.524, -10.02, -12.659], [-8.534, -5.44, -12.661], [-4.741, -7.734, -12.838], [-4.636, -3.324, -12.399], [-0.764, -0.536, -12.4], [-11.083, -9.973, -12.152], [-3.347, -5.491, -12.149], [-7.195, -7.739, -11.854], [-3.153, -0.125, -11.473], [-7.028, -3.732, -11.475], [-3.973, -2.072, -10.419], [-7.844, -1.788, -10.418], [-7.729, -9.621, -10.318], [-7.731, -5.85, -10.323], [-3.802, -8.893, -10.064], [-3.799, -6.577, -10.061], [-5.87, -1.81, -9.032], [-2.001, -2.059, -9.03], [-5.788, -5.869, -8.897], [-5.786, -9.608, -8.895], [-9.591, -9.554, -8.812], [-9.588, -5.919, -8.813], [-1.944, -0.04, -7.646], [-5.812, -3.828, -7.648], [-9.689, -11.566, -7.563], [-1.949, -3.91, -7.56], [-5.849, -7.738, -7.453], [-9.594, -7.737, -7.36], [-7.699, -7.739, -6.05], [-7.727, -3.875, -6.191], [-3.872, -7.738, -6.125], [-3.896, -3.868, -6.187], [-3.86, 0.007, -6.191], [-0.028, -0.001, -6.186], [-7.738, -5.804, -4.788], [-7.738, -1.935, -4.788], [-3.869, -5.804, -4.788], [-3.869, -1.935, -4.788], [-7.738, -9.673, -4.788], [-3.869, -9.673, -4.788], [-5.804, -9.673, -3.42], [-5.804, -5.804, -3.42], [-9.673, -9.673, -3.42], [-1.935, -5.804, -3.42], [-1.935, -1.935, -3.42], [-5.804, -1.935, -3.42], [-5.804, -7.738, -2.052], [-5.804, -3.869, -2.052], [-9.673, -7.738, -2.052], [-1.935, -3.869, -2.052], [-1.935, 0.0, -2.052], [-5.804, 0.0, -2.052], [-3.869, -11.608, -0.684], [-3.869, -7.738, -0.684], [-7.738, -11.608, -0.684], [-7.738, -7.738, -0.684], [-7.738, -3.869, -0.684], [-3.869, -3.869, -0.684], [-3.869, -9.673, 0.684], [-3.869, -5.804, 0.684], [-7.738, -9.673, 0.684], [-7.738, -5.804, 0.684], [-7.738, -1.935, 0.684], [-3.869, -1.935, 0.684], [-5.804, -1.935, 2.052], [-9.673, -9.673, 2.052], [-1.935, -1.935, 2.052], [-5.804, -9.673, 2.052], [-5.804, -5.804, 2.052], [-1.935, -5.804, 2.052], [-9.673, -11.608, 3.42], [-9.673, -7.738, 3.42], [-5.804, -11.608, 3.42], [-5.804, -7.738, 3.42], [-5.804, -3.869, 3.42], [-1.935, -3.869, 3.42], [-3.869, -3.869, 4.788], [-7.738, -11.608, 4.788], [-7.738, -3.869, 4.788], [-3.869, -11.608, 4.788], [-3.869, -7.738, 4.788], [-7.738, -7.738, 4.788], [-3.865, -1.944, 6.161], [-7.74, -9.671, 6.141], [-7.738, -1.938, 6.142], [-3.888, -9.661, 6.154], [-3.874, -5.803, 6.201], [-7.721, -5.806, 6.163], [-9.676, -9.649, 7.488], [-5.812, -1.991, 7.508], [-1.92, -1.93, 7.52], [-5.825, -9.652, 7.524], [-9.642, -5.811, 7.544], [-5.822, -5.795, 7.59], [-5.824, -0.012, 8.786], [-5.813, -11.585, 8.884], [-1.835, -3.856, 8.889], [-9.638, -7.765, 8.921], [-5.872, -7.758, 8.962], [-5.815, -3.853, 8.997], [-3.951, -0.004, 10.174], [-11.559, -11.587, 10.192], [-3.876, -7.783, 10.216], [-3.76, -3.866, 10.227], [-7.775, -7.773, 10.424], [-7.751, -3.829, 10.446], [-3.799, -5.849, 11.542], [-3.841, -1.899, 11.53], [-3.832, -9.687, 11.64], [-7.956, -9.8, 11.726], [-7.92, -5.812, 11.767], [-7.922, -1.761, 11.763], [-5.84, -10.673, 12.313], [-5.764, -5.099, 12.582], [-5.735, -2.542, 12.76], [-2.14, -1.402, 13.057], [-10.032, -10.348, 13.445], [-2.413, -5.874, 13.511], [-7.252, -0.996, 14.044], [-7.515, -10.425, 14.145], [-7.654, -5.742, 14.169], [-3.697, -3.71, 14.243], [-3.367, -8.173, 14.381], [-8.771, -3.341, 14.85], [-8.53, -8.117, 14.997], [-4.616, -1.189, 14.976], [-4.877, -10.382, 15.074], [-4.978, -6.035, 15.108], [-7.402, -1.093, 16.786], [-7.586, -5.693, 16.895], [-7.506, -10.447, 16.941], [-3.599, -3.618, 16.956], [-3.549, -8.172, 17.059], [-4.948, -5.839, 17.784], [-8.72, -3.306, 17.644], [-4.816, -1.192, 17.681], [-4.876, -10.468, 17.776], [-8.665, -8.048, 17.72], [-6.196, -8.304, 19.115], [-2.319, -6.103, 19.247], [-6.222, -3.611, 19.033], [-2.308, -1.308, 19.059], [-10.07, -10.768, 19.211], [-4.85, -6.263, 20.52], [-8.751, -3.905, 20.408], [-4.903, -1.538, 20.445], [-4.884, -10.883, 20.518], [-8.77, -8.553, 20.468], [-7.479, -6.178, 21.325], [-3.652, -3.844, 21.287], [-7.527, -1.58, 21.327], [-7.494, -10.819, 21.335], [-3.636, -8.548, 21.366], [-4.858, -6.192, 23.241], [-8.768, -3.884, 23.178], [-4.879, -1.529, 23.184], [-4.88, -10.851, 23.245], [-8.738, -8.499, 23.213], [-7.503, -6.143, 24.066], [-3.641, -3.806, 24.032], [-7.495, -1.54, 24.052], [-7.512, -10.796, 24.066], [-3.625, -8.494, 24.091], [-6.172, -8.73, 25.46], [-2.294, -6.411, 25.452], [-6.173, -4.04, 25.394], [-2.302, -1.746, 25.429], [-10.042, -11.033, 25.435], [-7.503, -6.65, 26.815], [-3.627, -4.304, 26.773], [-7.503, -1.978, 26.798], [-7.488, -11.254, 26.812], [-3.628, -8.955, 26.838], [-4.87, -6.584, 27.647], [-8.734, -4.281, 27.634], [-4.871, -1.94, 27.623], [-4.872, -11.236, 27.668], [-8.754, -8.916, 27.69], [-7.489, -6.61, 29.552], [-3.629, -4.245, 29.497], [-7.497, -1.946, 29.514], [-7.508, -11.219, 29.538], [-3.65, -8.916, 29.577], [-4.868, -6.506, 30.388], [-8.775, -4.219, 30.375], [-4.893, -1.913, 30.359], [-4.881, -11.243, 30.419], [-8.74, -8.903, 30.452], [-6.175, -9.197, 31.846], [-2.304, -6.748, 31.668], [-6.214, -4.368, 31.657], [-2.321, -2.002, 31.658], [-10.042, -11.419, 31.785], [-4.822, -7.072, 33.092], [-8.675, -4.699, 33.103], [-4.862, -2.286, 33.098], [-4.84, -11.564, 33.213], [-8.668, -9.422, 33.221]]}, "structure_relaxed_in_r2scan": {"lattice_angstrom": [[-7.738, 0.0, 0.0], [-3.869, -11.608, 0.0], [1.016, 3.205, 49.357]], "species": ["Sn", "Sn", "Sn", "Sn", "Sn", "Sn", "Sn", "Sn", "Sn", "Sn", "Pt", "Pt", "Pt", "Pt", "Pt", "Al", "Al", "Al", "Al", "Al", "P", "P", "P", "P", "P", "P", "Al", "Al", "Al", "Al", "Al", "Al", "P", "P", "P", "P", "P", "P", "Al", "Al", "Al", "Al", "Al", "Al", "P", "P", "P", "P", "P", "P", "Al", "Al", "Al", "Al", "Al", "Al", "P", "P", "P", "P", "P", "P", "Al", "Al", "Al", "Al", "Al", "Al", "P", "P", "P", "P", "P", "P", "Al", "Al", "Al", "Al", "Al", "Al", "P", "P", "P", "P", "P", "P", "Al", "Al", "Al", "Al", "Al", "Al", "P", "P", "P", "P", "P", "P", "Al", "Al", "Al", "Al", "Al", "Al", "P", "P", "P", "P", "P", "P", "Al", "Al", "Al", "Al", "Al", "Al", "P", "P", "P", "P", "P", "P", "Al", "Al", "Al", "Pt", "Al", "Al", "Pt", "Pt", "Pt", "Pt", "Pt", "Sn", "Sn", "Sn", "Sn", "Sn", "Sn", "Sn", "Sn", "Sn", "Sn", "Pt", "Pt", "Pt", "Pt", "Pt", "Sn", "Sn", "Sn", "Sn", "Sn", "Pt", "Pt", "Pt", "Pt", "Pt", "Sn", "Sn", "Sn", "Sn", "Sn", "Sn", "Sn", "Sn", "Sn", "Sn", "Pt", "Pt", "Pt", "Pt", "Pt", "Sn", "Sn", "Sn", "Sn", "Sn", "Pt", "Pt", "Pt", "Pt", "Pt", "Sn", "Sn", "Sn", "Sn", "Sn", "Sn", "Sn", "Sn", "Sn", "Sn", "Pt", "Pt", "Pt", "Pt", "Pt", "Sn", "Sn", "Sn", "Sn", "Sn", "Pt", "Pt", "Pt", "Pt", "Pt"], "cartesian_positions_angstrom": [[-4.658, -7.738, -15.586], [-8.559, -10.113, -15.411], [-8.58, -5.37, -15.418], [-4.574, -3.112, -15.218], [-0.698, -0.772, -15.231], [-5.952, -10.044, -13.58], [-5.974, -5.396, -13.576], [-9.811, -7.718, -13.558], [-5.862, -0.882, -13.326], [-2.004, -2.945, -13.319], [-8.593, -10.028, -12.678], [-8.612, -5.399, -12.682], [-4.798, -7.712, -12.866], [-4.656, -3.321, -12.411], [-0.786, -0.525, -12.424], [-11.138, -9.948, -12.142], [-3.414, -5.514, -12.14], [-7.22, -7.74, -11.847], [-3.174, -0.109, -11.48], [-7.048, -3.74, -11.476], [-3.96, -2.054, -10.411], [-7.828, -1.796, -10.407], [-7.709, -9.616, -10.307], [-7.712, -5.853, -10.32], [-3.784, -8.894, -10.038], [-3.789, -6.585, -10.042], [-5.864, -1.816, -9.031], [-1.994, -2.047, -9.032], [-5.787, -5.864, -8.899], [-5.782, -9.611, -8.894], [-9.569, -9.565, -8.809], [-9.571, -5.911, -8.816], [-1.936, -0.039, -7.636], [-5.805, -3.83, -7.64], [-9.684, -11.571, -7.558], [-1.946, -3.905, -7.563], [-5.838, -7.737, -7.454], [-9.592, -7.736, -7.368], [-7.695, -7.738, -6.06], [-7.724, -3.875, -6.199], [-3.869, -7.738, -6.131], [-3.894, -3.868, -6.192], [-3.855, 0.007, -6.197], [-0.024, -0.001, -6.191], [-7.738, -5.804, -4.788], [-7.738, -1.935, -4.788], [-3.869, -5.804, -4.788], [-3.869, -1.935, -4.788], [-7.738, -9.673, -4.788], [-3.869, -9.673, -4.788], [-5.804, -9.673, -3.42], [-5.804, -5.804, -3.42], [-9.673, -9.673, -3.42], [-1.935, -5.804, -3.42], [-1.935, -1.935, -3.42], [-5.804, -1.935, -3.42], [-5.804, -7.738, -2.052], [-5.804, -3.869, -2.052], [-9.673, -7.738, -2.052], [-1.935, -3.869, -2.052], [-1.935, 0.0, -2.052], [-5.804, 0.0, -2.052], [-3.869, -11.608, -0.684], [-3.869, -7.738, -0.684], [-7.738, -11.608, -0.684], [-7.738, -7.738, -0.684], [-7.738, -3.869, -0.684], [-3.869, -3.869, -0.684], [-3.869, -9.673, 0.684], [-3.869, -5.804, 0.684], [-7.738, -9.673, 0.684], [-7.738, -5.804, 0.684], [-7.738, -1.935, 0.684], [-3.869, -1.935, 0.684], [-5.804, -1.935, 2.052], [-9.673, -9.673, 2.052], [-1.935, -1.935, 2.052], [-5.804, -9.673, 2.052], [-5.804, -5.804, 2.052], [-1.935, -5.804, 2.052], [-9.673, -11.608, 3.42], [-9.673, -7.738, 3.42], [-5.804, -11.608, 3.42], [-5.804, -7.738, 3.42], [-5.804, -3.869, 3.42], [-1.935, -3.869, 3.42], [-3.869, -3.869, 4.788], [-7.738, -11.608, 4.788], [-7.738, -3.869, 4.788], [-3.869, -11.608, 4.788], [-3.869, -7.738, 4.788], [-7.738, -7.738, 4.788], [-3.864, -1.942, 6.155], [-7.741, -9.67, 6.144], [-7.737, -1.937, 6.138], [-3.888, -9.661, 6.15], [-3.875, -5.803, 6.196], [-7.722, -5.806, 6.164], [-9.682, -9.645, 7.494], [-5.81, -1.988, 7.505], [-1.922, -1.93, 7.515], [-5.82, -9.65, 7.528], [-9.646, -5.813, 7.546], [-5.82, -5.789, 7.592], [-5.837, -0.012, 8.785], [-5.818, -11.589, 8.87], [-1.832, -3.853, 8.876], [-9.644, -7.761, 8.924], [-5.859, -7.751, 8.955], [-5.814, -3.844, 8.983], [-3.953, 0.002, 10.159], [-11.577, -11.591, 10.192], [-3.875, -7.774, 10.238], [-3.754, -3.855, 10.213], [-7.764, -7.781, 10.415], [-7.754, -3.821, 10.441], [-3.795, -5.819, 11.553], [-3.844, -1.89, 11.512], [-3.836, -9.694, 11.637], [-7.944, -9.81, 11.702], [-7.922, -5.807, 11.726], [-7.947, -1.769, 11.754], [-5.835, -10.654, 12.387], [-5.783, -5.133, 12.595], [-5.721, -2.55, 12.765], [-2.148, -1.437, 13.061], [-9.993, -10.361, 13.393], [-2.401, -5.905, 13.507], [-7.229, -1.022, 14.032], [-7.521, -10.41, 14.186], [-7.684, -5.771, 14.165], [-3.694, -3.745, 14.233], [-3.364, -8.2, 14.354], [-8.76, -3.364, 14.885], [-8.554, -8.131, 15.04], [-4.619, -1.187, 14.974], [-4.836, -10.43, 15.063], [-4.974, -6.071, 15.086], [-7.377, -1.154, 16.81], [-7.557, -5.72, 16.893], [-7.473, -10.463, 16.953], [-3.608, -3.637, 16.948], [-3.532, -8.194, 17.035], [-4.936, -5.876, 17.737], [-8.722, -3.366, 17.637], [-4.776, -1.21, 17.666], [-4.843, -10.498, 17.735], [-8.67, -8.073, 17.727], [-6.183, -8.348, 19.141], [-2.32, -6.074, 19.225], [-6.219, -3.726, 19.147], [-2.283, -1.356, 19.075], [-10.05, -10.783, 19.22], [-4.856, -6.25, 20.492], [-8.74, -3.916, 20.424], [-4.893, -1.563, 20.434], [-4.878, -10.897, 20.493], [-8.765, -8.572, 20.47], [-7.491, -6.22, 21.342], [-3.632, -3.87, 21.329], [-7.508, -1.593, 21.341], [-7.494, -10.851, 21.352], [-3.632, -8.559, 21.373], [-4.866, -6.185, 23.206], [-8.755, -3.871, 23.17], [-4.872, -1.532, 23.175], [-4.871, -10.846, 23.218], [-8.745, -8.509, 23.206], [-7.51, -6.154, 24.052], [-3.636, -3.823, 24.047], [-7.488, -1.544, 24.05], [-7.508, -10.804, 24.063], [-3.639, -8.496, 24.085], [-6.177, -8.736, 25.471], [-2.299, -6.407, 25.456], [-6.174, -4.077, 25.441], [-2.307, -1.752, 25.445], [-10.042, -11.047, 25.459], [-7.49, -6.615, 26.811], [-3.617, -4.283, 26.792], [-7.491, -1.951, 26.799], [-7.487, -11.234, 26.82], [-3.623, -8.929, 26.838], [-4.863, -6.584, 27.677], [-8.728, -4.261, 27.66], [-4.862, -1.936, 27.652], [-4.869, -11.227, 27.686], [-8.75, -8.902, 27.699], [-7.489, -6.602, 29.537], [-3.621, -4.254, 29.502], [-7.492, -1.94, 29.511], [-7.503, -11.219, 29.536], [-3.641, -8.917, 29.564], [-4.868, -6.545, 30.4], [-8.756, -4.235, 30.383], [-4.877, -1.934, 30.381], [-4.872, -11.252, 30.424], [-8.736, -8.911, 30.446], [-6.162, -9.107, 31.811], [-2.298, -6.722, 31.687], [-6.201, -4.349, 31.665], [-2.3, -1.994, 31.684], [-10.018, -11.353, 31.779], [-4.846, -6.963, 33.14], [-8.712, -4.561, 33.136], [-4.882, -2.158, 33.141], [-4.848, -11.435, 33.233], [-8.701, -9.274, 33.247]]}}], "notes_on_the_results": {"notes": ["the search could add or remove atoms at the chemical potentials given, as if from a reservoir, and the interface energy includes what that gained; had the two crystals been their only source, with pure elements left over, the same cells would give 1.46 J/m², or less if those elements reacted in turn"]}, "run_times": ["structure search with the learned potential PET-MAD, 2 runs (208 to 269 atoms): 901 to 1,130 s each on 16 vCPUs (AMD EPYC).", "r²SCAN relaxation in our DFT code (269 atoms): 491 s on 60 vCPUs (Intel Xeon).", "r²SCAN single point in our DFT code (269 atoms): 1,548 s on 60 vCPUs (Intel Xeon).", "r²SCAN relaxation in our DFT code (208 atoms): 329 s on 16 vCPUs (Intel Xeon).", "r²SCAN single point in our DFT code (208 atoms): 107 s on 60 vCPUs (AMD EPYC)."]}